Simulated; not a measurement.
{"formula": "Sc4MgCu2Au", "space_group": "R-3m", "property": "orbital make-up of the electronic states", "method": {"name": "r²SCAN, with Löwdin's projections of the states", "program": "our DFT code", "known_error": "In our tests on 61 crystals, our DFT code and VASP agreed within 0.05 eV on a centre and 1 point on a share nine times in ten, but another choice of orbitals often changes a share by 10 to 60% of itself, and typically moves a centre by 0.1 eV, or by 0.3 for an early metal's d and 0.7 for a metal's p."}, "notes": ["Our DFT code projects the states on free atoms' orbitals, made orthogonal by Löwdin's method, and our own script averages over energy, so counts and shares are approximate.", "A shell's centre is the mean energy of the middle 80% of its filled states, over all its element's atoms, and its marks are the means around their 10% and 90% points. Its count includes its share of the bonds, so a formally empty shell has one too.", "Energies are from the Fermi level, and states are counted down to −12 eV, or −17 for Sc 3d. A shell may have gaps between its marks, so its centre is a mean and needn't be a level. Weight in a distant band can pull a mark far out, and the centre too.", "Densities of states are of both spins, and are converged to about 5%, except beside narrow peaks and in dips. Those at the Fermi level are averaged over about 0.1 eV, so beside a steep edge they take in its tail.", "The rest of the states lies in shells that aren't named, such as most elements' outer s, or in no orbital, as between the atoms. Most metals' empty p shells aren't projected on, so their neighbours' counts and shares take in part of that weight.", "The d shell of Sc is wide enough to take in part of the neighbours' states, so its weight in the filled states and at the Fermi level can be too high.", "These states are calculated without spin–orbit coupling, which would split Au 5d."], "values": {"filled_shells": {"Sc 3d": {"electrons_per_atom": 2.0, "centre_eV": -1.65, "lower_mark_eV": -4.6, "upper_mark_eV": -0.2}, "Cu 3d": {"electrons_per_atom": 9.7, "centre_eV": -3.11, "lower_mark_eV": -3.4, "upper_mark_eV": -2.7}, "Au 5d": {"electrons_per_atom": 9.5, "centre_eV": -5.53, "lower_mark_eV": -5.7, "upper_mark_eV": -4.9}}, "states_at_the_fermi_level_per_eV_per_atom": 0.82, "mean_states_per_eV_per_atom_in_ranges_from_the_fermi_level": {"−1.5 to 0 eV": 0.64, "−0.3 to 0 eV": 0.72, "0 to 0.3 eV": 0.81, "0 to 1.5 eV": 0.98}, "shares_at_the_fermi_level_percent": {"Sc 3d": 65, "Cu 3d": 4, "Au 5d": 1, "the rest": 30}, "states_at_the_fermi_level_per_eV_per_atom_of_its_element": {"Sc 3d": 1.06, "Cu 3d": 0.12, "Au 5d": 0.078}}, "structure": {"cell": {"a": 4.735, "c": 23.517}, "sites": [["Sc", "6c", 0, 0, 0.1285], ["Sc", "6c", 0, 0, 0.3807], ["Mg", "3a", 0, 0, 0], ["Cu", "6c", 0, 0, 0.2622], ["Au", "3b", 0, 0, 0.5]], "relaxed_in": "r²SCAN", "starting_structure": "a calculated one from the Alexandria database"}, "ground_state": {"method": "r²SCAN", "program": "our DFT code", "energy_above_hull_meV_per_atom": 74, "magnetic_order": "none"}, "notes_on_the_results": {"notes": ["Within 1.5 eV of the Fermi level the density of states, per eV and atom and averaged over about 0.1 eV, is highest (1.49) at +1.40 eV. Within 1.5 eV of the Fermi level it is lowest (0.28) at the lower end of that range."]}, "run_times": {"this_property": ["Our DFT code, r²SCAN single point with density of states (8 atoms, 9×9×9 k-mesh, 16×16×16 k-mesh for the density of states): 22 s on 16 vCPUs (AMD EPYC)."]}}